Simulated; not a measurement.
{"step": "Cu(Me-amd)* → Cu(CH3NC(CH3)NCH2)* + H*", "covered_by": "Cu*, 32 in the cell, or 21.9 a nm²", "abbreviations": {"Me-amd": "N,N'-dimethylacetamidinate, C4H9N2"}, "face": "θ-CuAl₂(001)", "about": "Part of a network of reactions for the thermal atomic layer deposition of CuAl2 on itself. The slab was cut from the crystal at rev-vdW-DF2's lattice (a = 6.044, c = 4.870 Å), and is 7.1 Å thick, with its lowest 55% of atoms held and Al outermost. In rev-vdW-DF2 it had the lowest surface energy of 29 endings of 9 low-index faces that aren't polar, each in its smallest cell, at chemical potentials midway between those of the film's equilibria with its two neighbouring solids. In rev-vdW-DF2's tests of this slab with Cl, CO and an adatom, a finer k-mesh than the energies' moved an energy of adsorption by up to 0.07 eV (5.8%), a wider cell (where the site was the same) by 0.02 eV (1.8%), and more held layers by 0.10 eV (8.0%), where the percentages are of those energies' mean size. The film is taken to be this form of the crystal, though it may grow in another, or be amorphous.", "method": "Plane-wave PAW DFT in our DFT code. rev-vdW-DF2 made the structures and vibrations, from starts that learned potentials proposed, and r²SCAN+rVV10, optB88-vdW and RPBE are single points on those structures. optB88-vdW is close kin to rev-vdW-DF2, so their agreement shows little. RPBE has no dispersion, so it binds large fragments too weakly, to the slab and to each other. A star marks what is adsorbed. Energies are electronic, with no zero-point energy unless they say so. PET-MAD ran with D3 dispersion. The slab is Al64Cu24, with its lowest 48 atoms held, in a cell of 1.46 nm² by 27.5 Å, with a dipole correction. Its k-mesh is 3×3 for structures and 3×3 for energies, which are extrapolated from a Gaussian smearing of 0.2 eV. Each energy had a search for lower electronic states. rev-vdW-DF2's also tested for a magnet, and the other methods have spin only where it found one. In a bond or a structure the slab's atoms are marked (s) and the layer's (l), and z is from the slab's highest atom under the layer alone. Atoms count as bonded within 1.22 times the sum of their covalent radii plus 0.1 Å, and hollows of different stacking aren't told apart. Wavenumbers are with the slab held still, so by the reduced mass the stretch of a bond to one of its atoms is too low, by up to about half where that atom is much the lighter. The layer is held still too, so the stretch of a heavy atom's bond to one of its light atoms can be several times too low. The layer serves as the surface. Its atoms stay near their places in the lowest arrangement found in which all touch the slab, and none of the slab's moves by over about 1.8 Å. Each energy is taken against that layer alone. Whatever the equation names is added to the whole layer. Whether such a layer would form, or last at a process's temperature, isn't tested here. Each reactant and product is at its lowest found, in a cell of its own with the whole layer. But Cu(Me-amd)* was sought by landing the free molecule, so a lower form may lie behind a barrier. A path may pass through such a form, and the values still count from the given one.", "the_layer_alone_in_rev-vdW-DF2": {"copies_by_their_bonds": {"Cu to 2 Al": 9, "Cu to 4 Al and 1 Cu": 8, "Cu to 1 Al": 6, "Cu to 3 Al": 5, "Cu to 7 Al and 1 Cu": 2, "Cu to 6 Al and 1 Cu": 1, "Cu to 6 Al and 2 Cu": 1}, "contacts_of_bonding_length_between_copies": {"Cu–Cu": 73}, "it_rebuilds_the_face": "It moves atoms of the slab by up to about 1.6 Å."}, "search": "The learned potential PET-MAD began 18 scans and 40 guesses with the bonds half made, and refined the lowest. DFT tried 3 of its lowest paths, and a lower one may exist. Moves between sites are taken to be faster than the step.", "known_errors": ["Against 15 barriers of small molecules on Ru, Rh, Ir and NiAl, derived from measurements (three are those of functionals that match molecular beams, one of them RPBE), the mean absolute error was 0.41 eV (46% of the mean size) in rev-vdW-DF2, 0.50 (55%) in r²SCAN+rVV10, 0.35 (39%) in optB88-vdW and 0.16 (18%) in RPBE. On average rev-vdW-DF2 put the 7 from the gas 0.56 eV (77%) too low, the 5 splittings on the surface 0.29 eV (31%) too low and the 3 recombinations 0.28 eV (22%) too high. In rev-vdW-DF2, 29 differences between them of over 0.2 eV (0.87 on average) were 58% off, and 86% had the right sign. So rev-vdW-DF2 missed our pass mark (0.2 eV and 25%, with differences under 50% off and 85% right in sign). RPBE met it. Trends between faces are barely tested. No measured case had a halogen, a precursor or a large ligand, or was on Mo or a silicide.", "In all 26 whole reactions that were checked against tabulated enthalpies (of metal halides, carbonyls and RuO₄), all four methods put the way from the gaseous precursor to the film too far uphill, by a mean 1.6 to 1.9 eV a molecule (47% to 57% of the mean size). Their spread doesn't show this error, and how it's shared among the steps is unknown.", "That check is of clean faces. Among spectators only two values were checked, water's binding among O on Ru and CO's barrier to burning among O on Rh (with 0.44 of a layer, against the measured 0.5), and the mean absolute error was 0.18 eV (20% of the mean size) in rev-vdW-DF2, 0.33 (37%) in r²SCAN+rVV10, 0.18 (21%) in optB88-vdW and 0.27 (30%) in RPBE. These are too few for a pass.", "A lower arrangement may exist. A fragment that is no step's reactant has seldom had such a start.", "Of 161 random states and tops on covered faces, a search twice as long from another seed found one lower by over 0.1 eV for 29 (18%), by 1.12 eV at most, and only a higher one for 25. It found one for 1 of the 2 that had none.", "In 14 random cases with no spin in the narrower cells, VASP's r²SCAN+rVV10 gave the saddles' heights over their two ends within 0.008 eV of this program's on average (1.0% of their mean size), and 0.04 eV at worst."], "outcome": "The top is a saddle that was converged on DFT's forces, with a negative curvature along its mode. DFT relaxations from its two sides gave the structures before and after it. Those could stop at 0.05 eV/Å, so either may be a shelf and no true minimum.", "top_above_the_reactants_eV": {"covered": {"r²SCAN+rVV10": 1.1, "optB88-vdW": 1.56, "RPBE": 1.79}}, "top_above_the_free_molecule_eV": {"covered": {"r²SCAN+rVV10": -4.23, "optB88-vdW": -2.97, "RPBE": -1.25, "signs": "agree"}, "clean": {"rev-vdW-DF2": -3.74, "r²SCAN+rVV10": -4.27, "optB88-vdW": -3.85, "RPBE": -2.11}}, "rise_of_the_top_from_the_clean_face_eV": {"r²SCAN+rVV10": 0.03, "optB88-vdW": 0.88, "RPBE": 0.86, "signs": "too near zero to tell"}, "rates": {"about": "By transition-state theory, at kT/h over the highest in free energy of the top and the two sides, with no tunnelling, diffusion or count of equivalent paths. Where two fragments meet, a constant is per site, and is to be multiplied by both coverages. The adsorbate's atoms vibrate harmonically on a rigid slab, with imaginary modes and those under 50 cm⁻¹ raised to that, which understates the entropy of what is loosely bound. They leave out the layer's own vibrations and the entropy of its arrangements. The products apart have no energy here, so no rise to them is counted.", "°C": [200, 300, 400], "forward": {"rev-vdW-DF2_zero_point_change_to_the_top_eV": -0.17, "rev-vdW-DF2_prefactor_over_the_top_at_300_°C_per_s": "1.6e+12", "log10_rate_constant_per_s": {"rev-vdW-DF2": [-0.9, 1.4, 3.1], "r²SCAN+rVV10": [2.2, 4.0, 5.3], "optB88-vdW": [-2.7, 0.0, 1.8], "RPBE": [-5.1, -2.0, 0.1], "range": [7.3, 6.0, 5.2], "range_without_RPBE": [4.9, 4.0, 3.5]}}, "from_the_gas": {"about": "Of an ideal gas that is trapped at every collision, and then either leaves or takes this step, on 15 sites a nm².", "collisions_per_site_and_s_at_10_Pa": [6600.0, 6000.0, 5600.0], "log10_chance_per_collision": {"rev-vdW-DF2": [0.0, 0.0, 0.0], "r²SCAN+rVV10": [0.0, 0.0, 0.0], "optB88-vdW": [0.0, 0.0, 0.0], "RPBE": [0.0, 0.0, 0.0], "range": [0.0, 0.0, 0.0], "range_without_RPBE": [0.0, 0.0, 0.0]}}}, "in_rev-vdW-DF2": {"apart": {"Cu(Me-amd)*": "Cu to 6 Cu; N to 2 Cu", "H*": "H to 3 Cu"}, "along_the_path": {"before": {"eV_against_the_top_on_the_structures_mesh": -1.29, "parting_C2–H3_Å": 1.1, "bonded": "Cu to 1 Al and 5 Cu; N to 2 Cu; N to 1 Cu"}, "top": {"eV_against_the_top_on_the_structures_mesh": 0.0, "parting_C2–H3_Å": 1.81, "bonded": "Cu to 1 Al and 5 Cu; C to 1 Cu; H to 2 Cu; N to 2 Cu; N to 1 Cu"}, "after": {"eV_against_the_top_on_the_structures_mesh": -0.38, "parting_C2–H3_Å": 3.04, "bonded": "Cu to 1 Al and 5 Cu; C to 1 Cu; H to 3 Cu; N to 2 Cu; N to 1 Cu"}}, "at_the_top": {"bonds_to_the_slab_Å": {"Cu1–Cu(l)": [2.43, 2.46, 2.5, 2.59, 2.63], "Cu1–Al(s)": [2.48], "C2–Cu(l)": [2.14], "H3–Cu(l)": [1.61, 1.76], "N6–Cu(l)": [2.08, 2.14], "N12–Cu(l)": [1.97]}, "own_bonds_Å": {"N6–C7": 1.37, "C7–C8": 1.5, "Cu1–N12": 2.26, "C7–N12": 1.33, "N12–C13": 1.47}, "bader_charge_e": -0.65, "bader_charges_e": {"Cu1": -0.11, "C2": 0.32, "N6": -1.14, "C7": 0.95, "C8": 0.02, "N12": -1.12, "C13": 0.32}, "work_function_eV": {"the_layer_alone": 4.71, "with_it": 3.69}, "wavenumbers_cm-1": "542i 59 90 103 114 143 147 157 170 199 223 245 266 346 373 407 517 535 573 593 794 835 957 997 1028 1045 1083 1116 1154 1195 1321 1352 1373 1400 1412 1427 1434 1452 1455 1481 2918 2940 2980 2997 3012 3018 3079 3109"}}, "doubts": ["Some of these results are doubtful; see the notes after them."], "notes_on_the_results": {"doubts": ["Cu(Me-amd)* moves distant atoms of the slab or the layer by up to 1.6 Å, so its energy may include a change of the face itself.", "In rev-vdW-DF2 1 of 5 starts of Cu(Me-amd)* didn't stay as they were. The lowest of those moved an atom of the surface by 1.9 Å, 0.40 eV below the given state, which may be short-lived.", "H* moves distant atoms of the slab or the layer by up to 0.99 Å, so its energy may include a change of the face itself.", "In rev-vdW-DF2 1 of 5 starts of H* didn't stay as they were. The lowest of those moved an atom of the surface by 1.9 Å, 0.43 eV below the given state, which may be short-lived.", "The top moves distant atoms of the slab or the layer by up to 0.75 Å, so its energy may include a change of the face itself.", "The layer itself may not last. In rev-vdW-DF2 a structure of it in which one of the slab's atoms left its site lay 0.98 eV lower, and was set aside.", "The clean face's top moves an atom of the slab by 1.03 Å, so it doesn't simply lie on the face as that was cut."]}, "run_times": ["a search for a fragment's layers with the learned potential PET-MAD (123 atoms): 3,510 s on 16 vCPUs (AMD EPYC).", "anneals by molecular dynamics, and relaxations with a learned potential, and not DFT (120 atoms): 101 s on one shared H100.", "relaxations with a learned potential, and not DFT (120 atoms): 2 s on one shared H100.", "rev-vdW-DF2 relaxation of a slab in our DFT code, 4 runs (120 atoms): 137 to 275 s each on 32 vCPUs (AMD EPYC).", "rev-vdW-DF2 single point on a slab in our DFT code, with a search for lower electronic states, 6 runs (120 to 136 atoms): 61 to 1,158 s each on 16 vCPUs (AMD EPYC, Intel Xeon).", "a search for a fragment's poses with the learned potential PET-MAD (136 atoms): 2,200 s on 16 vCPUs (AMD EPYC).", "a search for a step's saddles with the learned potential PET-MAD, 2 runs (136 atoms): 1,763 to 1,859 s each on 16 vCPUs (Intel Xeon).", "rev-vdW-DF2 search for a saddle and its ends in our DFT code, with the learned potential PET-MAD choosing the steps (136 atoms): 1,241 s on 32 vCPUs (AMD EPYC).", "r²SCAN+rVV10 single point on a slab in our DFT code, with a search for lower electronic states, 3 runs (120 to 136 atoms): 253 to 939 s each on 16 vCPUs (AMD EPYC, Intel Xeon).", "optB88-vdW single point on a slab in our DFT code, with a search for lower electronic states, 3 runs (120 to 136 atoms): 65 to 215 s each on 16 vCPUs (AMD EPYC, Intel Xeon).", "RPBE single point on a slab in our DFT code, with a search for lower electronic states, 3 runs (120 to 136 atoms): 47 to 171 s each on 16 vCPUs (AMD EPYC, Intel Xeon).", "rev-vdW-DF2 force constants of an adsorbate by finite differences in our DFT code, 3 runs (136 atoms): 1,874 to 4,610 s each on 16 vCPUs (Intel Xeon).", "rev-vdW-DF2 relaxation of a slab in our DFT code (120 atoms): 1,123 s on 16 vCPUs (Intel Xeon)."]}